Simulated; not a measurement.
{"step": "MoHCp(CO)3* + O* → MoHCp(CO)2* + CO2*", "abbreviations": {"Cp": "cyclopentadienyl, C5H5"}, "face": "Mo(110)", "about": "Part of a network of reactions for the thermal atomic layer deposition of Mo on itself. The slab was cut from the crystal at rev-vdW-DF2's lattice (a = 3.149 Å), and is 6.7 Å thick, with its lowest 50% of atoms held. In rev-vdW-DF2's tests of this slab with Cl, CO and an adatom, a finer k-mesh than the energies' moved an energy of adsorption by up to 0.03 eV (1.5%), a wider cell (where the site was the same) by 0.02 eV (0.8%), and more held layers by 0.02 eV (0.9%), where the percentages are of those energies' mean size. ", "method": "Plane-wave PAW DFT in our DFT code. rev-vdW-DF2 made the structures and vibrations, from starts that learned potentials proposed, and r²SCAN+rVV10, optB88-vdW and RPBE are single points on those structures. optB88-vdW is close kin to rev-vdW-DF2, so their agreement shows little, and RPBE has no dispersion, so it binds large fragments too weakly. A star marks what is adsorbed. Each fragment is alone in its cell on a clean face, where a film that grows is crowded and rough. Energies are electronic, with no zero-point energy unless they say so. The slab is Mo100, with its lowest 50 atoms held, in a cell of 1.75 nm² by 25 Å, with a dipole correction. Its k-mesh is 2×2 shifted for structures and 3×3 for energies, which are extrapolated from a Gaussian smearing of 0.2 eV. Each energy had a search for lower electronic states. rev-vdW-DF2's also tested for a magnet, and the other methods have spin only where it found one. Wavenumbers are with the slab held still, so by the reduced mass the stretch of a bond to one of its atoms is too low, by up to about half where that atom is much the lighter. Reactants and products are each at their lowest found, and apart, from runs that aren't among those timed here. For a metal complex that any cycle doses, a whole silane, H2, O2, O3 and N2O, that is only among the forms in which it lands from the gas. Atoms count as bonded within 1.22 times the sum of their covalent radii plus 0.1 Å, and hollows of different stacking aren't told apart.", "search": "The learned potential PET-MAD began 36 scans and 80 guesses with the bonds half made, and refined the lowest, which it also tried at 24 other places. Another learned potential climbed from 32 copies of the lowest tops. DFT tried 2 of the lowest paths, and a lower one may exist. Moves between sites and conformers are taken to be faster than the step. One calculator jumped between all these structures, which is the likely cause of any warning on its trajectory's energy.", "known_errors": ["Against 15 barriers of small molecules on Ru, Rh, Ir and NiAl, derived from measurements (three are those of functionals that match molecular beams, one of them RPBE), the mean absolute error was 0.41 eV (46% of the mean size) in rev-vdW-DF2, 0.50 (55%) in r²SCAN+rVV10, 0.35 (39%) in optB88-vdW and 0.16 (18%) in RPBE. On average rev-vdW-DF2 put the 7 from the gas 0.56 eV (77%) too low, the 5 splittings on the surface 0.29 eV (31%) too low and the 3 recombinations 0.28 eV (22%) too high. In rev-vdW-DF2, 29 differences between them of over 0.2 eV (0.87 on average) were 58% off, and 86% had the right sign. So rev-vdW-DF2 missed our pass mark (0.2 eV and 25%, with differences under 50% off and 85% right in sign). RPBE met it. Trends between faces are barely tested. No measured case had a halogen, a precursor or a large ligand, or was on Mo or a silicide.", "In all 26 whole reactions that were checked against tabulated enthalpies (of metal halides, carbonyls and RuO₄), all four methods put the way from the gaseous precursor to the film too far uphill, by a mean 1.6 to 1.9 eV a molecule (47% to 57% of the mean size). Their spread doesn't show this error, and how it's shared among the steps is unknown.", "A random 162 steps were searched again on PET-MAD alone, about three times as hard and from another seed. In rev-vdW-DF2 its top was over 0.1 eV lower (about 14% of a typical barrier) in 24, and that much higher in 11. Only 10 of the lower ones were converged saddles that lead to the products, and those were at most 0.5 eV lower.", "As a test of the program alone, VASP made r²SCAN+rVV10 single points on the same structures for 1099 steps of smaller fragments without spin. Its barriers differed from our DFT code's by a mean 0.004 eV (0.6% of their mean size), and by at most 0.03."], "outcome": "On the lowest proposed path DFT couldn't converge this step's saddle, so the barrier is only an estimate, which may be too high or too low. The top is no stationary point: DFT relaxed it with its reacting coordinates held where PET-MAD's path was highest, and with springs on any other bond within the adsorbate that was about to part. ", "reaction_energy_eV": {"rev-vdW-DF2": 0.87, "r²SCAN+rVV10": 0.84, "optB88-vdW": 0.91, "RPBE": 0.81, "range": "0.10 eV, 12% of their mean size (0.07 eV without RPBE)", "signs": "agree"}, "in_rev-vdW-DF2": {"apart": {"MoHCp(CO)3*": "Mo to 3 Mo; C to 3 Mo (×2); O to 2 Mo (×2); C to 2 Mo; O to 1 Mo; H to 1 Mo", "O*": "O to 3 Mo", "MoHCp(CO)2*": "Mo to 3 Mo; C to 3 Mo (×2); O to 2 Mo (×2); H to 2 Mo", "CO2*": "O to 2 Mo (×2); C to 2 Mo"}, "at_the_top": {"bonds_to_the_slab_Å": {"Mo1–Mo(s)": [2.79, 2.81, 2.85], "C12–Mo(s)": [2.21, 2.27, 2.29], "O13–Mo(s)": [2.14, 2.35], "C14–Mo(s)": [2.07, 2.33, 2.7], "O15–Mo(s)": [2.41], "C16–Mo(s)": [2.08, 2.3, 2.43], "O17–Mo(s)": [2.16, 2.26], "H18–Mo(s)": [1.97, 2.05], "O19–Mo(s)": [1.99, 2.16]}, "own_bonds_Å": {"Mo1–C2": 2.32, "Mo1–C4": 2.33, "C2–C4": 1.43, "Mo1–C6": 2.35, "C4–C6": 1.42, "Mo1–C8": 2.35, "C6–C8": 1.43, "Mo1–C10": 2.34, "C2–C10": 1.42, "C8–C10": 1.42, "Mo1–C12": 2.03, "C12–O13": 1.35, "C14–O15": 1.22, "Mo1–C16": 2.06, "C16–O17": 1.35, "Mo1–H18": 1.95}, "bader_charge_e": -3.37, "bader_charges_e": {"Mo1": 1.18, "C2": -0.12, "C4": -0.11, "C6": -0.13, "C8": -0.13, "C10": -0.1, "C12": -0.21, "O13": -1.08, "C14": 0.62, "O15": -1.14, "C16": -0.15, "O17": -1.08, "O19": -0.92}, "work_function_eV": {"clean": 4.84, "with_it": 4.42}, "d_band_centre_of_the_bonded_atoms_when_clean_eV": -0.2, "largest_move_of_a_slab_atom_Å": 0.18, "wavenumbers_cm-1": "393i 48 57 69 116 134 145 148 164 198 246 278 288 315 326 332 341 351 359 390 425 440 464 474 516 555 590 592 596 636 803 818 822 826 832 901 910 995 1003 1039 1050 1052 1072 1095 1109 1122 1247 1345 1353 1411 1417 1548 3139 3140 3151 3154 3161"}}, "notes": ["Whatever has over nine atoms other than H is in a wider cell than the rest. Each energy is taken against its own cell's clean slab."], "run_times": ["a search for a fragment's poses with the learned potential PET-MAD (118 atoms): 1,747 s on 16 vCPUs (AMD EPYC).", "a search for a step's saddles with the learned potential PET-MAD (119 atoms): 4,549 s on 16 vCPUs (AMD EPYC).", "rev-vdW-DF2 search for a saddle and its ends in our DFT code, with the learned potential PET-MAD choosing the steps, 2 runs (119 atoms): 1,224 to 2,416 s each on 16 vCPUs (AMD EPYC).", "rev-vdW-DF2 relaxation of a slab in our DFT code (100 atoms): 112 s on 16 vCPUs (AMD EPYC).", "rev-vdW-DF2 single point on a slab in our DFT code, with a search for lower electronic states, 3 runs (100 to 119 atoms): 64 to 653 s each on 16 vCPUs (AMD EPYC).", "r²SCAN+rVV10 single point on a slab in our DFT code, with a search for lower electronic states, 2 runs (100 to 119 atoms): 253 to 407 s each on 16 vCPUs (AMD EPYC, Intel Xeon).", "optB88-vdW single point on a slab in our DFT code, with a search for lower electronic states, 2 runs (100 to 119 atoms): 78 to 138 s each on 16 vCPUs (AMD EPYC).", "RPBE single point on a slab in our DFT code, with a search for lower electronic states, 2 runs (100 to 119 atoms): 63 to 104 s each on 16 vCPUs (AMD EPYC).", "searches for saddles and their ends with a learned potential, and not DFT (119 atoms): 27 s on one shared H100.", "rev-vdW-DF2 force constants of an adsorbate by finite differences in our DFT code, 4 runs (119 atoms): 712 to 3,748 s each on 16 vCPUs (AMD EPYC, Intel Xeon)."]}